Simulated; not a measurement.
{"formula": "Ca2Au2BiSb", "space_group": "Pm", "property": "orbital make-up of the electronic states", "method": {"name": "r²SCAN+rVV10, with Löwdin's projections of the states", "program": "our DFT code", "known_error": "In our tests on 61 crystals, our DFT code and VASP agreed within 0.05 eV on a centre and 1 point on a share nine times in ten, but another choice of orbitals often changes a share by 10 to 60% of itself, and typically moves a centre by 0.1 eV, or by 0.3 for an early metal's d and 0.7 for a metal's p."}, "notes": ["Our DFT code projects the states on free atoms' orbitals, made orthogonal by Löwdin's method, and our own script averages over energy, so counts and shares are approximate.", "A shell's centre is the mean energy of the middle 80% of its filled states, over all its element's atoms, and its marks are the means around their 10% and 90% points. Its count includes its share of the bonds, so a formally empty shell has one too.", "Energies are from the Fermi level, and states are counted down to −12 eV, or −17 for Bi 6s, Bi 6p, Sb 5s and Sb 5p. A shell may have gaps between its marks, so its centre is a mean and needn't be a level. Weight in a distant band can pull a mark far out, and the centre too.", "Densities of states are of both spins, and are converged to about 5%, except beside narrow peaks and in dips. Those at the Fermi level are averaged over about 0.1 eV, so beside a steep edge they take in its tail.", "The empty d shell of Ca is projected on for the shares, and not for the counts.", "The d shell of Ca is wide enough to take in part of the neighbours' states, so its weight at the Fermi level can be too high.", "These states are calculated without spin–orbit coupling, which would split Au 5d, Bi 6p and Sb 5p."], "caution": "Some of these results are doubtful; see the notes after them.", "values": {"filled_shells": {"Au 5d": {"electrons_per_atom": 9.8, "centre_eV": -5.44, "lower_mark_eV": -6.0, "upper_mark_eV": -4.4}, "Bi 6s": {"electrons_per_atom": 1.8, "centre_eV": -11.67, "lower_mark_eV": -12.0, "upper_mark_eV": -7.5}, "Bi 6p": {"electrons_per_atom": 4.2, "centre_eV": -3.05, "lower_mark_eV": -6.0, "upper_mark_eV": -1.3}, "Sb 5s": {"electrons_per_atom": 1.8, "centre_eV": -10.05, "lower_mark_eV": -10.7, "upper_mark_eV": -5.0}, "Sb 5p": {"electrons_per_atom": 4.2, "centre_eV": -3.3, "lower_mark_eV": -6.1, "upper_mark_eV": -1.4}}, "states_at_the_fermi_level_per_eV_per_atom": 0.036, "mean_states_per_eV_per_atom_in_ranges_from_the_fermi_level": {"−1.5 to 0 eV": 0.18, "−0.3 to 0 eV": 0.024, "0 to 0.3 eV": 0.13, "0 to 1.5 eV": 0.43}, "shares_at_the_fermi_level_percent": {"Sb 5p": 16, "Bi 6p": 16, "Ca 3d": 15, "Bi 6s": 5, "Au 5d": 4, "Sb 5s": 3, "the rest": 42}, "states_at_the_fermi_level_per_eV_per_atom_of_its_element": {"Ca 3d": 0.016, "Au 5d": 0.005, "Bi 6s": 0.01, "Bi 6p": 0.034, "Sb 5s": 0.006, "Sb 5p": 0.034}}, "structure": {"cell": {"a": 11.772, "b": 4.808, "c": 11.771, "beta": 109.46}, "sites": [["Ca", "1a", 0, 0, 0], ["Ca", "1a", 0.246, 0, 0.7422], ["Ca", "1a", 0.4958, 0, 0.4959], ["Ca", "1a", 0.7433, 0, 0.2464], ["Ca", "1b", 0.1206, 0.5, 0.3707], ["Ca", "1b", 0.374, 0.5, 0.1207], ["Ca", "1b", 0.6184, 0.5, 0.8683], ["Ca", "1b", 0.8723, 0.5, 0.6249], ["Au", "1a", 0.0025, 0, 0.7531], ["Au", "1a", 0.2491, 0, 0.4932], ["Au", "1a", 0.4952, 0, 0.2503], ["Au", "1a", 0.7465, 0, 0.9959], ["Au", "1b", 0.1283, 0.5, 0.1226], ["Au", "1b", 0.365, 0.5, 0.8648], ["Au", "1b", 0.6169, 0.5, 0.616], ["Au", "1b", 0.8653, 0.5, 0.3724], ["Bi", "1a", 0.4947, 0, 0.9946], ["Bi", "1a", 0.7465, 0, 0.7459], ["Bi", "1a", 0.9955, 0, 0.4968], ["Bi", "1b", 0.8718, 0.5, 0.1217], ["Sb", "1a", 0.2475, 0, 0.2462], ["Sb", "1b", 0.1224, 0.5, 0.8724], ["Sb", "1b", 0.37, 0.5, 0.6186], ["Sb", "1b", 0.6199, 0.5, 0.3711]], "relaxed_in": "r²SCAN+rVV10", "starting_structure": "a calculated one from the Open Quantum Materials Database"}, "ground_state": {"method": "r²SCAN+rVV10", "program": "our DFT code", "energy_above_hull_meV_per_atom": 9, "magnetic_order": "none"}, "notes_on_the_results": {"notes": ["Within 1.5 eV of the Fermi level the density of states, per eV and atom and averaged over about 0.1 eV, is highest (0.61) at +0.85 eV. Within 1.5 eV of the Fermi level it is lowest (0.020) at −0.10 eV.", "The rest of the states lies in shells that aren't named, such as most elements' outer s, or in no orbital, as between the atoms. At the Fermi level it is so large that the named shells are a poor description. Most metals' empty p shells aren't projected on, so their neighbours' counts and shares take in part of that weight.", "The remaining notes are on the crystal's structure and ground state.", "The ground state's bands, in r²SCAN+rVV10, touch or overlap only slightly, and that functional can close a real gap.", "Spin–orbit coupling takes the ground state's density of states at the Fermi level from 0.04 to 0.07 per eV per atom."]}, "run_times": {"this_property": ["Our DFT code, r²SCAN+rVV10 single point with density of states, 2 runs (24 atoms, 128 k-points, 504-point k-mesh for the density of states): 10 min each on 16 vCPUs (Intel Xeon).", "Of these, the runs added for the analysis of the shells (methods run: r²SCAN+rVV10) used 2.7 vCPU-hours.", "Of these, the runs added for the analysis of the Fermi level (methods run: r²SCAN+rVV10) used 2.8 vCPU-hours.", "A calculation may also rest on runs that weren't added for it."]}}